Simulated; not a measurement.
{"formula": "Ni4IrPt5", "space_group": "P4/mmm", "property": "Bader charges", "method": {"name": "r²SCAN, with Bader's analysis of the density", "program": "our DFT code", "known_error": "In our tests on over 100 crystals, our DFT code's and VASP's mean charges of an element differed by 0.01 e in the median, and by about 0.3 e at most, in perchlorates, where our DFT code's match a calculation with all the electrons."}, "notes": ["Sites are numbered by element in the order of the structure's list, and are given only where an element's atoms differ by 0.05 e or more.", "A Bader charge is not an oxidation state: in a salt it's usually smaller, and in an alloy it also counts how the atoms share the space.", "Our own script averages the atoms' charges, and gives any maximum of the density on a bond between two like atoms of a non-metal or metalloid to those atoms.", "Electrons between the atoms, as in an electride, count as an atom's unless the density has a maximum there.", "The values leave out spin–orbit coupling.", "The remaining notes are on the crystal's structure and ground state.", "r²SCAN can give a metal moments that are too large, or that the real one lacks, and can choose the wrong order."], "caution": "The crystal's structure or ground state is in some doubt; see the notes after the results.", "values": {"mean_charges_e": {"Ni": 0.43, "Ir": 0.09, "Pt": -0.37}, "charges_of_unlike_sites_e": {"Pt1": -0.43, "Pt2": -0.26, "Pt3": -0.44}, "mean_basin_volumes_Å3": {"Ni": 9.9, "Ir": 14.6, "Pt": 16.1}}, "structure": {"cell": {"a": 2.717, "c": 18.206}, "sites": [["Ni", "2g", 0, 0, 0.2066], ["Ni", "2g", 0, 0, 0.4022], ["Ir", "1a", 0, 0, 0], ["Pt", "1d", 0.5, 0.5, 0.5], ["Pt", "2h", 0.5, 0.5, 0.1086], ["Pt", "2h", 0.5, 0.5, 0.3042]], "relaxed_in": "r²SCAN", "starting_structure": "a calculated one from the Alexandria database"}, "ground_state": {"method": "r²SCAN", "program": "our DFT code", "energy_above_hull_meV_per_atom": 45, "magnetic_order": "ferromagnetic", "kind_of_order_is_decided_in_this_method": false}, "notes_on_the_results": {"notes": ["The remaining notes are on the crystal's structure and ground state.", "The magnetic order is undecided, since the lowest states are too close to rank with confidence."]}, "run_times": {"this_property": ["Our DFT code, r²SCAN single point with Bader charges (10 atoms, 676 k-points, spin-polarised): 2.0 min on 4 vCPUs (AMD EPYC)."]}}